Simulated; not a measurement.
{"formula": "BaIrIn2", "space_group": "Cmcm", "property": "orbital make-up of the electronic states", "method": {"name": "r²SCAN, with Löwdin's projections of the states", "program": "our DFT code", "known_error": "In our tests on 61 crystals, our DFT code and VASP agreed within 0.05 eV on a centre and 1 point on a share nine times in ten, but another choice of orbitals often changes a share by 10 to 60% of itself, and typically moves a centre by 0.1 eV, or by 0.3 for an early metal's d and 0.7 for a metal's p."}, "notes": ["Our DFT code projects the states on free atoms' orbitals, made orthogonal by Löwdin's method, and our own script averages over energy, so counts and shares are approximate.", "A shell's centre is the mean energy of the middle 80% of its filled states, over all its element's atoms, and its marks are the means around their 10% and 90% points. Its count includes its share of the bonds, so a formally empty shell has one too.", "Energies are from the Fermi level, and states are counted down to −12 eV, or −17 for Ba 5p, In 5s and In 5p. A shell may have gaps between its marks, so its centre is a mean and needn't be a level. Weight in a distant band can pull a mark far out, and the centre too.", "Densities of states are of both spins, and are converged to about 5%, except beside narrow peaks and in dips. Those at the Fermi level are averaged over about 0.1 eV, so beside a steep edge they take in its tail.", "The rest of the states lies in shells that aren't named, such as most elements' outer s, or in no orbital, as between the atoms. Most metals' empty p shells aren't projected on, so their neighbours' counts and shares take in part of that weight.", "The empty d shell of Ba is projected on for the shares, and not for the counts.", "The d shell of Ba is wide enough to take in part of the neighbours' states, so its weight at the Fermi level can be too high.", "These states are calculated without spin–orbit coupling, which would split Ba 5p, In 5p and Ir 5d."], "values": {"filled_shells": {"Ba 5p": {"electrons_per_atom": 5.9, "centre_eV": -13.6, "lower_mark_eV": -13.9, "upper_mark_eV": -13.0}, "Ir 5d": {"electrons_per_atom": 8.3, "centre_eV": -2.03, "lower_mark_eV": -3.5, "upper_mark_eV": -0.9}, "In 5s": {"electrons_per_atom": 1.3, "centre_eV": -5.58, "lower_mark_eV": -7.9, "upper_mark_eV": -1.8}, "In 5p": {"electrons_per_atom": 2.2, "centre_eV": -2.72, "lower_mark_eV": -7.6, "upper_mark_eV": -0.4}}, "states_at_the_fermi_level_per_eV_per_atom": 0.48, "mean_states_per_eV_per_atom_in_ranges_from_the_fermi_level": {"−1.5 to 0 eV": 0.63, "−0.3 to 0 eV": 0.53, "0 to 0.3 eV": 0.42, "0 to 1.5 eV": 0.45}, "shares_at_the_fermi_level_percent": {"In 5p": 46, "Ir 5d": 25, "Ba 5d": 17, "In 5s": 5, "the rest": 7}, "states_at_the_fermi_level_per_eV_per_atom_of_its_element": {"Ba 5d": 0.32, "Ir 5d": 0.47, "In 5s": 0.05, "In 5p": 0.44}}, "structure": {"cell": {"a": 4.48, "b": 11.663, "c": 8.067}, "sites": [["Ba", "4c", 0, 0.0513, 0.25], ["Ir", "4c", 0, 0.7824, 0.25], ["In", "8f", 0, 0.3322, 0.0558]], "relaxed_in": "r²SCAN", "starting_structure": "a measured one from the Crystallography Open Database"}, "ground_state": {"method": "r²SCAN", "program": "our DFT code", "energy_above_hull_meV_per_atom": 0, "magnetic_order": "none"}, "notes_on_the_results": {"notes": ["Within 1.5 eV of the Fermi level the density of states, per eV and atom and averaged over about 0.1 eV, is highest (0.89) at −0.85 eV. Within 1.5 eV of the Fermi level it is lowest (0.31) at +1.40 eV."]}, "run_times": {"this_property": ["Our DFT code, r²SCAN single point with density of states, 2 runs (8 atoms, 405 k-points, 2,048-point k-mesh for the density of states): 21 to 42 s each on 16 vCPUs.", "Of these, the runs added for the analysis of the shells used 11 vCPU-minutes.", "Of these, the runs added for the analysis of the Fermi level used 5.6 vCPU-minutes."]}}